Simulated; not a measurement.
{"formula": "CaIrGe3", "space_group": "I4mm", "property": "Bader charges", "method": {"name": "r²SCAN, with Bader's analysis of the density", "program": "our DFT code", "known_error": "In our tests on over 100 crystals, our DFT code's and VASP's mean charges of an element differed by 0.01 e in the median, and by about 0.3 e at most, in perchlorates, where our DFT code's match a calculation with all the electrons."}, "notes": ["Sites are numbered by element in the order of the structure's list, and are given only where an element's atoms differ by 0.05 e or more.", "A Bader charge is not an oxidation state: in a salt it's usually smaller, and in an alloy it also counts how the atoms share the space.", "Our own script averages the atoms' charges, and gives any maximum of the density on a bond between two like atoms of a non-metal or metalloid to those atoms.", "Electrons between the atoms, as in an electride, count as an atom's unless the density has a maximum there.", "The values leave out spin–orbit coupling."], "structure": {"cell": {"a": 4.413, "c": 10.004}, "sites": [["Ca", "2a", 0, 0, 0], ["Ir", "2a", 0, 0, 0.3511], ["Ge", "2a", 0, 0, 0.5877], ["Ge", "4b", 0, 0.5, 0.245]], "relaxed_in": "r²SCAN", "starting_structure": "a calculated one, made by putting other elements into a structure from the Materials Project or the Crystallography Open Database and relaxing it with the learned potential PET-OMat"}, "values": {"mean_charges_e": {"Ca": 1.44, "Ir": -1.27, "Ge": -0.06}, "charges_of_unlike_sites_e": {"Ge1": -0.26, "Ge2": 0.04}, "mean_basin_volumes_Å3": {"Ca": 14.1, "Ir": 25.0, "Ge": 19.5}}, "ground_state": {"method": "r²SCAN", "program": "our DFT code", "energy_above_hull_meV_per_atom": 1, "magnetic_order": "none"}, "run_times": {"this_property": ["Our DFT code, r²SCAN single point with Bader charges (5 atoms, 972 k-points): 15 s on 4 vCPUs (AMD EPYC)."]}}